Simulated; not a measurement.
{"formula": "HfRhCuGa", "space_group": "F-43m", "property": "relaxed structure and formation energy", "method": {"name": "r²SCAN", "program": "dft", "known_error": "On alloys and other crystals with few anions or none in our tests, it missed measured formation enthalpies by 0.05 eV per atom and volumes by 1.5% on average. Its competing phases and elements may have used any of our builds. Put on one zero, their energies agreed within 0.13 meV per atom in nine of ten, but about one magnetic run in fifty ended in another state."}, "notes": ["A learned potential took the relaxation's first steps, and DFT finished it. No distortion of lower symmetry was looked for, except any that an order of spins or orbitals brings, so the crystal may be unstable against one.", "The values with spin–orbit coupling rest on a further run, with no atom moved. All the others leave it out.", "The hull is built from a list of measured and predicted phases of these elements, in the same method. Most of those were relaxed by a learned potential and then loosely by DFT, which in a few left the potential's cell as it was.", "In our tests the cohesive energies of 22 transition metals missed by 0.4 eV per atom on average, and a compound carries its elements' errors in proportion.", "The states at the Fermi level are averaged over about 0.1 eV.", "The formation energy is relative to hcp Hf, fcc Rh, fcc Cu and α-Ga.", "Our list of phases has no other structure of this formula, so none was compared."], "values": {"formation_energy_eV_per_atom": -0.567, "energy_above_hull_meV_per_atom": 97, "cohesive_energy_eV_per_atom": 5.2, "band_gap_eV": 0.0, "states_at_fermi_level_per_eV_per_atom": 0.54, "unenhanced_sommerfeld_coefficient_mJ_per_K2_per_mol_of_atoms": 1.27, "density_g_per_cm3": 11.41, "volume_Å3_per_atom": 15.08, "magnetic_order": "none", "formation_energy_with_spin_orbit_eV_per_atom": -0.568, "band_gap_with_spin_orbit_eV": 0.0, "states_at_fermi_level_with_spin_orbit_per_eV_per_atom": 0.54, "dimensions_of_bonding": 3, "is_polar": false, "nearest_neighbours_Å": {"Cu–Ga": 2.7, "Hf–Rh": 2.7}, "neighbours": {"Hf": "4 Rh at 2.70 Å, 4 Cu at 2.70 Å and 6 Ga at 3.11 Å", "Rh": "4 Hf at 2.70 Å, 4 Ga at 2.70 Å and 6 Cu at 3.11 Å", "Cu": "4 Ga at 2.70 Å, 4 Hf at 2.70 Å and 6 Rh at 3.11 Å", "Ga": "4 Cu at 2.70 Å, 4 Rh at 2.70 Å and 6 Hf at 3.11 Å"}, "lowest_mixture_of_other_formulas": [{"formula": "Rh2HfGa", "space_group": "I4/mmm", "share_of_atoms": 0.5, "formation_energy_eV_per_atom": -0.979, "structure_is_from": "OQMD"}, {"formula": "HfCuGa", "space_group": "P6_3mc", "share_of_atoms": 0.375, "formation_energy_eV_per_atom": -0.467, "structure_is_from": "Alexandria"}, {"formula": "Cu", "share_of_atoms": 0.125}], "energy_above_that_mixture_meV_per_atom": 97}, "structure": {"cell": {"a": 6.226}, "sites": [["Hf", "4a", 0, 0, 0], ["Rh", "4c", 0.25, 0.25, 0.25], ["Cu", "4d", 0.75, 0.75, 0.75], ["Ga", "4b", 0.5, 0.5, 0.5]], "relaxed_in": "r²SCAN", "before_relaxation": {"source": "a calculated one from the Open Quantum Materials Database", "space_group": "F-43m", "cell": {"a": 6.271}, "sites": [["Hf", "4a", 0, 0, 0], ["Rh", "4c", 0.25, 0.25, 0.25], ["Cu", "4d", 0.75, 0.75, 0.75], ["Ga", "4b", 0.5, 0.5, 0.5]]}}, "notes_on_the_results": {"notes": ["No lower state came from starting with parallel or opposed spins."]}, "run_times": {"relaxation_and_ground_state": ["The learned potential PET-MAD, first guess at the structure, which DFT may not use (4 atoms): 13 s on 4 vCPUs (Intel Xeon).", "r²SCAN single point, 7 runs: from 5 s (4 atoms, 5×5×5 k-mesh, spin-polarised) to 22 s (8 atoms, 256 k-points, spin-polarised, light settings) on 4 vCPUs (AMD EPYC), summing to 68 s.", "r²SCAN relaxation, 2 runs (4 atoms, 4 steps): 7 s (9×9×9 k-mesh) and 16 s (15×15×15 k-mesh) on 4 vCPUs (AMD EPYC).", "r²SCAN single point with band energies (4 atoms, 9×9×9 k-mesh, bands at 132 k-points): 12 s on 4 vCPUs (AMD EPYC).", "r²SCAN single point with density of states (4 atoms, 13×13×13 k-mesh): 12 s on 4 vCPUs (AMD EPYC).", "r²SCAN+SOC single point with density of states (4 atoms, 13×13×13 k-mesh): 14 s on 16 vCPUs (AMD EPYC).", "Together these used 12 vCPU-minutes."]}}